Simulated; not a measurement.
{"material": "amorphous Si₀.₆La₀.₄O₁.₈ on 4H-SiC", "family": "amorphous insulators on GaN and silicon carbide", "design": {"channel": "4H-SiC", "host": "Si", "guest": "La", "share": 0.4, "nitrogen": 0}, "what": "one periodic stack of amorphous Si₀.₆La₀.₄O₁.₈ and 4H-SiC(0001), with two interfaces", "formula": "La14C120H24O75Si141", "method": "Quenched from the melt with the learned potential PET-MAD, and partly relaxed in r²SCAN with the channel's inner planes held. The barriers use this stack's line-up, HSE06 edges for the channel, and dielectric-dependent PBE0 edges for the vibrating glass. The channel is two mirrored halves, whose backs are capped with hydrogen and face each other across a gap.", "check_against_measurements": {"summary": "Barriers for holes were compared with 18 photoemission values from three groups, mostly of simple oxides on GaN. A change of insulator within one group's values was 0.63 eV off, against 1.03 eV for predicting no change, but among the metal oxides alone it was hardly better than predicting no change. Barriers for electrons failed the same check (1.6 eV off, no better than no change), and oxynitrides, the interface's own dipole and the other properties are unchecked.", "properties": {"barrier for holes": {"bar": "missed, with an error in a change of 0.63 eV, where 0.5 was allowed and predicting no change gives 1.03", "least_change_taken_as_resolved": "0.65 eV"}}, "failed": {"barrier for electrons": "an error in a change of 1.63 eV, against a bar of 0.50 and 1.60 for predicting no change"}}, "known_limit": "Against 12 measured cases on GaN and SiC, ten of this method's conduction edges were within about 0.8 eV, as often high as low. MgO's was about 3 eV too low, and that of an oxide of Al and Ti 1.5 eV too high. So a change in the barrier for electrons between insulators was no better than predicting none.", "caveats": ["By our own rule, a cell is partly crystallised if its cations' strongest Bragg peak is over half a perfect crystal's. Glassy ones have 0.15 to 0.4 of it, and some lie between.", "The hybrid's gaps of these glasses can miss those of real films by about 2 eV either way. Silica's is 9.9 eV against a measured 8.9 (Afanas'ev and Stesmans, 2000), and MgO's barriers on GaN are 2.3 eV for holes and 0.1 for electrons, against a measured 1.2 and 2.8 (Supardan and colleagues, 2019)."], "against_photoemission": "This very pair wasn't compared. In the check's SiO₂ on 4H-SiC, the insulator's conduction edge over the channel's valence edge is 0.13 eV above one group's measured value, and the barrier for holes is 0.88 eV above one group's measured value. This design may miss by another amount.", "quench_ps": 13.8, "partly_crystallised": false, "strongest_bragg_peak_of_the_cations": 0.196, "barriers_ev": {"electrons": 1.861, "holes": 2.355}, "r2scan_gap_at_one_k_point_ev": 2.442, "largest_force_left_ev_angstrom": 0.074, "structure_from_learned_potential": {"lattice_angstrom": [[9.228, 5.328, 0.0], [-9.228, 5.328, 0.0], [0.0, 0.0, 45.082]], "sites_fractional": [["Si", 0.9982, 0.505, 0.6071], ["Si", 0.1645, 0.835, 0.6056], ["Si", 0.9977, 0.0018, 0.6073], ["Si", 0.1743, 0.3456, 0.6094], ["Si", 0.3299, 0.6736, 0.6085], ["Si", 0.332, 0.1682, 0.6061], ["Si", 0.4982, 0.5029, 0.607], ["Si", 0.6651, 0.8363, 0.6068], ["Si", 0.4942, 0.0026, 0.6092], ["Si", 0.6638, 0.3372, 0.6092], ["Si", 0.8324, 0.6703, 0.6056], ["Si", 0.8371, 0.1728, 0.6088], ["C", 0.1643, 0.6696, 0.5928], ["C", 0.3328, 0.0023, 0.5925], ["C", 0.165, 0.1717, 0.5954], ["C", 0.3348, 0.5078, 0.5936], ["C", 0.4998, 0.8393, 0.5951], ["C", 0.4987, 0.3355, 0.5938], ["C", 0.6645, 0.6693, 0.5932], ["C", 0.8325, 0.0041, 0.5939], ["C", 0.6657, 0.1691, 0.5964], ["C", 0.8291, 0.5013, 0.5939], ["C", 0.9994, 0.8372, 0.5927], ["C", 0.003, 0.3377, 0.5949], ["Si", 0.1663, 0.6669, 0.5516], ["Si", 0.3337, 0.0002, 0.5513], ["Si", 0.166, 0.1678, 0.5523], ["Si", 0.3332, 0.5013, 0.552], ["Si", 0.4998, 0.8345, 0.5523], ["Si", 0.5001, 0.3337, 0.5519], ["Si", 0.6658, 0.6669, 0.5515], ["Si", 0.8332, 0.0009, 0.5519], ["Si", 0.6663, 0.1669, 0.5528], ["Si", 0.8322, 0.4998, 0.5519], ["Si", 0.0, 0.834, 0.5513], ["Si", 0.001, 0.3339, 0.5525], ["C", 0.1667, 0.5, 0.5382], ["C", 0.3333, 0.8333, 0.5382], ["C", 0.1667, 1.0, 0.5382], ["C", 0.3333, 0.3333, 0.5382], ["C", 0.5, 0.6667, 0.5382], ["C", 0.5, 0.1667, 0.5382], ["C", 0.6667, 0.5, 0.5382], ["C", 0.8333, 0.8333, 0.5382], ["C", 0.6667, 1.0, 0.5382], ["C", 0.8333, 0.3333, 0.5382], ["C", 0.0, 0.6667, 0.5382], ["C", 0.0, 0.1667, 0.5382], ["Si", 0.1667, 0.5, 0.4962], ["Si", 0.3333, 0.8333, 0.4962], ["Si", 0.1667, 1.0, 0.4962], ["Si", 0.3333, 0.3333, 0.4962], ["Si", 0.5, 0.6667, 0.4962], ["Si", 0.5, 0.1667, 0.4962], ["Si", 0.6667, 0.5, 0.4962], ["Si", 0.8333, 0.8333, 0.4962], ["Si", 0.6667, 1.0, 0.4962], ["Si", 0.8333, 0.3333, 0.4962], ["Si", 0.0, 0.6667, 0.4962], ["Si", 0.0, 0.1667, 0.4962], ["C", 0.1667, 0.6667, 0.4822], ["C", 0.3333, 0.0, 0.4822], ["C", 0.1667, 0.1667, 0.4822], ["C", 0.3333, 0.5, 0.4822], ["C", 0.5, 0.8333, 0.4822], ["C", 0.5, 0.3333, 0.4822], ["C", 0.6667, 0.6667, 0.4822], ["C", 0.8333, 0.0, 0.4822], ["C", 0.6667, 0.1667, 0.4822], ["C", 0.8333, 0.5, 0.4822], ["C", 0.0, 0.8333, 0.4822], ["C", 0.0, 0.3333, 0.4822], ["Si", 0.1667, 0.6667, 0.4403], ["Si", 0.3333, 0.0, 0.4403], ["Si", 0.1667, 0.1667, 0.4403], ["Si", 0.3333, 0.5, 0.4403], ["Si", 0.5, 0.8333, 0.4403], ["Si", 0.5, 0.3333, 0.4403], ["Si", 0.6667, 0.6667, 0.4403], ["Si", 0.8333, 0.0, 0.4403], ["Si", 0.6667, 0.1667, 0.4403], ["Si", 0.8333, 0.5, 0.4403], ["Si", 0.0, 0.8333, 0.4403], ["Si", 0.0, 0.3333, 0.4403], ["C", 1.0, 0.5, 0.4265], ["C", 0.1667, 0.8333, 0.4265], ["C", 0.0, 0.0, 0.4265], ["C", 0.1667, 0.3333, 0.4265], ["C", 0.3333, 0.6667, 0.4265], ["C", 0.3333, 0.1667, 0.4265], ["C", 0.5, 0.5, 0.4265], ["C", 0.6667, 0.8333, 0.4265], ["C", 0.5, 1.0, 0.4265], ["C", 0.6667, 0.3333, 0.4265], ["C", 0.8333, 0.6667, 0.4265], ["C", 0.8333, 0.1667, 0.4265], ["Si", 1.0, 0.5, 0.3845], ["Si", 0.1667, 0.8333, 0.3845], ["Si", 0.0, 0.0, 0.3845], ["Si", 0.1667, 0.3333, 0.3845], ["Si", 0.3333, 0.6667, 0.3845], ["Si", 0.3333, 0.1667, 0.3845], ["Si", 0.5, 0.5, 0.3845], ["Si", 0.6667, 0.8333, 0.3845], ["Si", 0.5, 1.0, 0.3845], ["Si", 0.6667, 0.3333, 0.3845], ["Si", 0.8333, 0.6667, 0.3845], ["Si", 0.8333, 0.1667, 0.3845], ["C", 0.1667, 0.6667, 0.3705], ["C", 0.3333, 0.0, 0.3705], ["C", 0.1667, 0.1667, 0.3705], ["C", 0.3333, 0.5, 0.3705], ["C", 0.5, 0.8333, 0.3705], ["C", 0.5, 0.3333, 0.3705], ["C", 0.6667, 0.6667, 0.3705], ["C", 0.8333, 0.0, 0.3705], ["C", 0.6667, 0.1667, 0.3705], ["C", 0.8333, 0.5, 0.3705], ["C", 0.0, 0.8333, 0.3705], ["C", 0.0, 0.3333, 0.3705], ["H", 0.1667, 0.6667, 0.3468], ["H", 0.3333, 0.0, 0.3468], ["H", 0.1667, 0.1667, 0.3468], ["H", 0.3333, 0.5, 0.3468], ["H", 0.5, 0.8333, 0.3468], ["H", 0.5, 0.3333, 0.3468], ["H", 0.6667, 0.6667, 0.3468], ["H", 0.8333, 0.0, 0.3468], ["H", 0.6667, 0.1667, 0.3468], ["H", 0.8333, 0.5, 0.3468], ["H", 0.0, 0.8333, 0.3468], ["H", 0.0, 0.3333, 0.3468], ["Si", 0.9983, 0.4927, 0.998], ["Si", 0.1694, 0.8323, 0.9981], ["Si", 0.9996, 0.0001, 0.0007], ["Si", 0.1686, 0.3316, 0.9985], ["Si", 0.334, 0.665, 0.9994], ["Si", 0.3331, 0.1642, 0.0014], ["Si", 0.5008, 0.4975, 0.0008], ["Si", 0.6703, 0.8341, 0.0005], ["Si", 0.5046, 0.0051, 0.9989], ["Si", 0.6682, 0.334, 0.0031], ["Si", 0.838, 0.6668, 0.9983], ["Si", 0.8398, 0.1633, 0.0008], ["C", 0.1658, 0.6637, 0.0125], ["C", 0.3355, 0.9989, 0.0135], ["C", 0.1674, 0.1653, 0.0137], ["C", 0.3351, 0.499, 0.0134], ["C", 0.5022, 0.8347, 0.0128], ["C", 0.4993, 0.3316, 0.0154], ["C", 0.6685, 0.6657, 0.0128], ["C", 0.8339, 0.997, 0.0153], ["C", 0.6724, 0.1676, 0.0138], ["C", 0.8361, 0.5008, 0.0136], ["C", 0.0027, 0.8336, 0.013], ["C", 0.003, 0.3309, 0.0139], ["Si", 0.1661, 0.6659, 0.055], ["Si", 0.3334, 0.9994, 0.0556], ["Si", 0.1666, 0.1665, 0.0559], ["Si", 0.3333, 0.4998, 0.0556], ["Si", 0.5002, 0.8336, 0.0554], ["Si", 0.4994, 0.3331, 0.0568], ["Si", 0.6671, 0.6666, 0.0556], ["Si", 0.8334, 0.9994, 0.0566], ["Si", 0.6678, 0.1666, 0.056], ["Si", 0.8346, 0.5007, 0.0557], ["Si", 0.0006, 0.8332, 0.0553], ["Si", 0.0007, 0.3333, 0.0556], ["C", 0.1667, 0.5, 0.0697], ["C", 0.3333, 0.8333, 0.0697], ["C", 0.1667, 1.0, 0.0697], ["C", 0.3333, 0.3333, 0.0697], ["C", 0.5, 0.6667, 0.0697], ["C", 0.5, 0.1667, 0.0697], ["C", 0.6667, 0.5, 0.0697], ["C", 0.8333, 0.8333, 0.0697], ["C", 0.6667, 1.0, 0.0697], ["C", 0.8333, 0.3333, 0.0697], ["C", 0.0, 0.6667, 0.0697], ["C", 0.0, 0.1667, 0.0697], ["Si", 0.1667, 0.5, 0.1117], ["Si", 0.3333, 0.8333, 0.1117], ["Si", 0.1667, 1.0, 0.1117], ["Si", 0.3333, 0.3333, 0.1117], ["Si", 0.5, 0.6667, 0.1117], ["Si", 0.5, 0.1667, 0.1117], ["Si", 0.6667, 0.5, 0.1117], ["Si", 0.8333, 0.8333, 0.1117], ["Si", 0.6667, 1.0, 0.1117], ["Si", 0.8333, 0.3333, 0.1117], ["Si", 0.0, 0.6667, 0.1117], ["Si", 0.0, 0.1667, 0.1117], ["C", 0.1667, 0.6667, 0.1257], ["C", 0.3333, 0.0, 0.1257], ["C", 0.1667, 0.1667, 0.1257], ["C", 0.3333, 0.5, 0.1257], ["C", 0.5, 0.8333, 0.1257], ["C", 0.5, 0.3333, 0.1257], ["C", 0.6667, 0.6667, 0.1257], ["C", 0.8333, 0.0, 0.1257], ["C", 0.6667, 0.1667, 0.1257], ["C", 0.8333, 0.5, 0.1257], ["C", 0.0, 0.8333, 0.1257], ["C", 0.0, 0.3333, 0.1257], ["Si", 0.1667, 0.6667, 0.1676], ["Si", 0.3333, 0.0, 0.1676], ["Si", 0.1667, 0.1667, 0.1676], ["Si", 0.3333, 0.5, 0.1676], ["Si", 0.5, 0.8333, 0.1676], ["Si", 0.5, 0.3333, 0.1676], ["Si", 0.6667, 0.6667, 0.1676], ["Si", 0.8333, 0.0, 0.1676], ["Si", 0.6667, 0.1667, 0.1676], ["Si", 0.8333, 0.5, 0.1676], ["Si", 0.0, 0.8333, 0.1676], ["Si", 0.0, 0.3333, 0.1676], ["C", 1.0, 0.5, 0.1814], ["C", 0.1667, 0.8333, 0.1814], ["C", 0.0, 0.0, 0.1814], ["C", 0.1667, 0.3333, 0.1814], ["C", 0.3333, 0.6667, 0.1814], ["C", 0.3333, 0.1667, 0.1814], ["C", 0.5, 0.5, 0.1814], ["C", 0.6667, 0.8333, 0.1814], ["C", 0.5, 1.0, 0.1814], ["C", 0.6667, 0.3333, 0.1814], ["C", 0.8333, 0.6667, 0.1814], ["C", 0.8333, 0.1667, 0.1814], ["Si", 1.0, 0.5, 0.2234], ["Si", 0.1667, 0.8333, 0.2234], ["Si", 0.0, 0.0, 0.2234], ["Si", 0.1667, 0.3333, 0.2234], ["Si", 0.3333, 0.6667, 0.2234], ["Si", 0.3333, 0.1667, 0.2234], ["Si", 0.5, 0.5, 0.2234], ["Si", 0.6667, 0.8333, 0.2234], ["Si", 0.5, 1.0, 0.2234], ["Si", 0.6667, 0.3333, 0.2234], ["Si", 0.8333, 0.6667, 0.2234], ["Si", 0.8333, 0.1667, 0.2234], ["C", 0.1667, 0.6667, 0.2374], ["C", 0.3333, 0.0, 0.2374], ["C", 0.1667, 0.1667, 0.2374], ["C", 0.3333, 0.5, 0.2374], ["C", 0.5, 0.8333, 0.2374], ["C", 0.5, 0.3333, 0.2374], ["C", 0.6667, 0.6667, 0.2374], ["C", 0.8333, 0.0, 0.2374], ["C", 0.6667, 0.1667, 0.2374], ["C", 0.8333, 0.5, 0.2374], ["C", 0.0, 0.8333, 0.2374], ["C", 0.0, 0.3333, 0.2374], ["H", 0.1667, 0.6667, 0.2611], ["H", 0.3333, 0.0, 0.2611], ["H", 0.1667, 0.1667, 0.2611], ["H", 0.3333, 0.5, 0.2611], ["H", 0.5, 0.8333, 0.2611], ["H", 0.5, 0.3333, 0.2611], ["H", 0.6667, 0.6667, 0.2611], ["H", 0.8333, 0.0, 0.2611], ["H", 0.6667, 0.1667, 0.2611], ["H", 0.8333, 0.5, 0.2611], ["H", 0.0, 0.8333, 0.2611], ["H", 0.0, 0.3333, 0.2611], ["O", 0.949, 0.4704, 0.9024], ["O", 0.2256, 0.2704, 0.8382], ["Si", 0.675, 0.3517, 0.6811], ["O", 0.2743, 0.9927, 0.8813], ["Si", 0.8284, 0.6726, 0.7063], ["O", 0.2485, 0.6199, 0.7744], ["O", 0.349, 0.1819, 0.9641], ["O", 0.3234, 0.6893, 0.6436], ["O", 0.8178, 0.3339, 0.6887], ["O", 0.4579, 0.8927, 0.8823], ["Si", 0.6286, 0.9349, 0.7741], ["Si", 0.1679, 0.9201, 0.7802], ["O", 0.4856, 0.6128, 0.7489], ["O", 0.6817, 0.2116, 0.8812], ["Si", 0.3001, 0.8599, 0.8721], ["O", 0.7628, 0.6603, 0.739], ["O", 0.6532, 0.7736, 0.8631], ["Si", 0.4131, 0.9269, 0.8142], ["O", 0.4925, 0.4935, 0.6432], ["Si", 0.1716, 0.8426, 0.7122], ["O", 0.9832, 0.0073, 0.9642], ["O", 0.4866, 0.3535, 0.8176], ["La", 0.6927, 0.2224, 0.7461], ["O", 0.6513, 0.5862, 0.7905], ["O", 0.8083, 0.8013, 0.6907], ["O", 0.3257, 0.1475, 0.6423], ["La", 0.311, 0.204, 0.732], ["O", 0.1783, 0.0722, 0.786], ["O", 0.8594, 0.9238, 0.8214], ["La", 0.769, 0.2705, 0.928], ["O", 0.7108, 0.8429, 0.767], ["La", 0.0274, 0.541, 0.7998], ["Si", 0.0993, 0.3082, 0.854], ["O", 0.5168, 0.8631, 0.8022], ["La", 0.7087, 0.0197, 0.8593], ["O", 0.9834, 0.4666, 0.9625], ["O", 0.1762, 0.842, 0.9621], ["O", 0.4171, 0.5482, 0.8399], ["Si", 0.8313, 0.9908, 0.9443], ["O", 0.1751, 0.8543, 0.642], ["Si", 0.4963, 0.3222, 0.9521], ["O", 0.9943, 0.511, 0.6423], ["Si", 0.5218, 0.6106, 0.8696], ["O", 0.0666, 0.3756, 0.8242], ["O", 0.5056, 0.475, 0.9636], ["Si", 0.3615, 0.4396, 0.6676], ["O", 0.6108, 0.5207, 0.8705], ["O", 0.2559, 0.9902, 0.6909], ["O", 0.7543, 0.4049, 0.7937], ["La", 0.5164, 0.835, 0.6943], ["O", 0.1727, 0.331, 0.9628], ["O", 0.2841, 0.8151, 0.8368], ["O", 0.0129, 0.2758, 0.6959], ["Si", 0.0509, 0.2942, 0.7322], ["La", 0.0983, 0.9228, 0.9248], ["La", 0.7068, 0.6434, 0.9218], ["O", 0.1778, 0.7158, 0.8906], ["O", 0.339, 0.6635, 0.9632], ["La", 0.5004, 0.2355, 0.8672], ["O", 0.5166, 0.022, 0.963], ["O", 0.8508, 0.1784, 0.6452], ["O", 0.6529, 0.3355, 0.6454], ["Si", 0.3606, 0.4015, 0.8208], ["O", 0.2079, 0.3755, 0.6458], ["O", 0.8447, 0.1399, 0.9644], ["Si", 0.3089, 0.0009, 0.6565], ["O", 0.7326, 0.0588, 0.697], ["Si", 0.3174, 0.5305, 0.7622], ["O", 0.9701, 0.5938, 0.8475], ["Si", 0.8277, 0.8313, 0.6555], ["O", 0.6441, 0.3312, 0.9665], ["O", 0.8324, 0.6932, 0.6416], ["O", 0.5311, 0.3258, 0.7602], ["O", 0.2663, 0.7663, 0.7072], ["La", 0.1737, 0.4845, 0.9282], ["O", 0.7534, 0.0965, 0.7828], ["O", 0.7367, 0.0282, 0.9183], ["O", 0.6824, 0.8357, 0.644], ["La", 0.9951, 0.125, 0.7977], ["O", 0.841, 0.6689, 0.9623], ["La", 0.4885, 0.8481, 0.9306], ["O", 0.6889, 0.8484, 0.9628], ["O", 0.8697, 0.8997, 0.9188], ["O", 0.17, 0.4019, 0.8825], ["O", 0.4623, 0.6156, 0.9027], ["O", 0.9527, 0.3466, 0.7494], ["Si", 0.6085, 0.411, 0.7903], ["O", 0.3175, 0.4143, 0.7866], ["O", 0.957, 0.1537, 0.8584], ["O", 0.0565, 0.1558, 0.7434], ["Si", 0.6509, 0.6746, 0.761], ["O", 0.9305, 0.7123, 0.8932], ["O", 0.5524, 0.9486, 0.7441], ["Si", 0.8491, 0.201, 0.6806], ["O", 0.1704, 0.9187, 0.7427], ["O", 0.9711, 0.9777, 0.644], ["La", 0.8323, 0.7262, 0.8378], ["O", 0.0012, 0.7222, 0.7043], ["O", 0.5309, 0.3277, 0.9179], ["La", 0.1399, 0.5468, 0.6793], ["O", 0.5175, 0.0751, 0.8311], ["O", 0.3864, 0.5799, 0.6863], ["O", 0.5526, 0.236, 0.7026], ["O", 0.2219, 0.4275, 0.734], ["O", 0.7315, 0.5187, 0.6909], ["O", 0.035, 0.7742, 0.7931], ["Si", 0.9995, 0.6114, 0.8827], ["O", 0.329, 0.9415, 0.7859], ["O", 0.4599, 0.998, 0.6468], ["O", 0.339, 0.3144, 0.6896]]}, "structure_after_r2scan": {"lattice_angstrom": [[9.228, 5.328, 0.0], [-9.228, 5.328, 0.0], [0.0, 0.0, 45.082]], "sites_fractional": [["Si", 0.9983, 0.5034, 0.6074], ["Si", 0.164, 0.8332, 0.6056], ["Si", 0.9973, 0.9999, 0.6076], ["Si", 0.1739, 0.3431, 0.6095], ["Si", 0.3302, 0.6718, 0.6091], ["Si", 0.3317, 0.1663, 0.6063], ["Si", 0.498, 0.5007, 0.6073], ["Si", 0.6651, 0.8345, 0.607], ["Si", 0.4943, 0.0009, 0.6091], ["Si", 0.6639, 0.3353, 0.6094], ["Si", 0.8322, 0.6683, 0.6059], ["Si", 0.8365, 0.1706, 0.6088], ["C", 0.1646, 0.668, 0.593], ["C", 0.3325, 0.0007, 0.5925], ["C", 0.1648, 0.1697, 0.5954], ["C", 0.3347, 0.506, 0.5938], ["C", 0.4998, 0.8374, 0.5953], ["C", 0.4987, 0.3338, 0.594], ["C", 0.6642, 0.6675, 0.5934], ["C", 0.8322, 0.0025, 0.594], ["C", 0.6658, 0.1678, 0.5963], ["C", 0.8293, 0.4998, 0.5941], ["C", 0.9991, 0.8354, 0.5928], ["C", 0.0026, 0.336, 0.595], ["Si", 0.1664, 0.6666, 0.5518], ["Si", 0.3337, 0.9999, 0.5514], ["Si", 0.1659, 0.1673, 0.5525], ["Si", 0.3332, 0.5012, 0.5522], ["Si", 0.4999, 0.8341, 0.5525], ["Si", 0.5001, 0.3334, 0.5521], ["Si", 0.6656, 0.6664, 0.5517], ["Si", 0.8332, 0.0006, 0.5521], ["Si", 0.6662, 0.1665, 0.5529], ["Si", 0.8322, 0.4996, 0.5521], ["Si", 1.0, 0.8337, 0.5514], ["Si", 0.0011, 0.3337, 0.5526], ["C", 0.1667, 0.5, 0.5382], ["C", 0.3333, 0.8333, 0.5382], ["C", 0.1667, 1.0, 0.5382], ["C", 0.3333, 0.3333, 0.5382], ["C", 0.5, 0.6667, 0.5382], ["C", 0.5, 0.1667, 0.5382], ["C", 0.6667, 0.5, 0.5382], ["C", 0.8333, 0.8333, 0.5382], ["C", 0.6667, 1.0, 0.5382], ["C", 0.8333, 0.3333, 0.5382], ["C", 0.0, 0.6667, 0.5382], ["C", 0.0, 0.1667, 0.5382], ["Si", 0.1667, 0.5, 0.4962], ["Si", 0.3333, 0.8333, 0.4962], ["Si", 0.1667, 1.0, 0.4962], ["Si", 0.3333, 0.3333, 0.4962], ["Si", 0.5, 0.6667, 0.4962], ["Si", 0.5, 0.1667, 0.4962], ["Si", 0.6667, 0.5, 0.4962], ["Si", 0.8333, 0.8333, 0.4962], ["Si", 0.6667, 1.0, 0.4962], ["Si", 0.8333, 0.3333, 0.4962], ["Si", 0.0, 0.6667, 0.4962], ["Si", 0.0, 0.1667, 0.4962], ["C", 0.1667, 0.6667, 0.4822], ["C", 0.3333, 0.0, 0.4822], ["C", 0.1667, 0.1667, 0.4822], ["C", 0.3333, 0.5, 0.4822], ["C", 0.5, 0.8333, 0.4822], ["C", 0.5, 0.3333, 0.4822], ["C", 0.6667, 0.6667, 0.4822], ["C", 0.8333, 0.0, 0.4822], ["C", 0.6667, 0.1667, 0.4822], ["C", 0.8333, 0.5, 0.4822], ["C", 0.0, 0.8333, 0.4822], ["C", 0.0, 0.3333, 0.4822], ["Si", 0.1667, 0.6667, 0.4403], ["Si", 0.3333, 0.0, 0.4403], ["Si", 0.1667, 0.1667, 0.4403], ["Si", 0.3333, 0.5, 0.4403], ["Si", 0.5, 0.8333, 0.4403], ["Si", 0.5, 0.3333, 0.4403], ["Si", 0.6667, 0.6667, 0.4403], ["Si", 0.8333, 0.0, 0.4403], ["Si", 0.6667, 0.1667, 0.4403], ["Si", 0.8333, 0.5, 0.4403], ["Si", 0.0, 0.8333, 0.4403], ["Si", 0.0, 0.3333, 0.4403], ["C", 1.0, 0.5, 0.4265], ["C", 0.1667, 0.8333, 0.4265], ["C", 0.0, 0.0, 0.4265], ["C", 0.1667, 0.3333, 0.4265], ["C", 0.3333, 0.6667, 0.4265], ["C", 0.3333, 0.1667, 0.4265], ["C", 0.5, 0.5, 0.4265], ["C", 0.6667, 0.8333, 0.4265], ["C", 0.5, 1.0, 0.4265], ["C", 0.6667, 0.3333, 0.4265], ["C", 0.8333, 0.6667, 0.4265], ["C", 0.8333, 0.1667, 0.4265], ["Si", 1.0, 0.5, 0.3845], ["Si", 0.1667, 0.8333, 0.3845], ["Si", 0.0, 0.0, 0.3845], ["Si", 0.1667, 0.3333, 0.3845], ["Si", 0.3333, 0.6667, 0.3845], ["Si", 0.3333, 0.1667, 0.3845], ["Si", 0.5, 0.5, 0.3845], ["Si", 0.6667, 0.8333, 0.3845], ["Si", 0.5, 1.0, 0.3845], ["Si", 0.6667, 0.3333, 0.3845], ["Si", 0.8333, 0.6667, 0.3845], ["Si", 0.8333, 0.1667, 0.3845], ["C", 0.1667, 0.6667, 0.3705], ["C", 0.3333, 0.0, 0.3705], ["C", 0.1667, 0.1667, 0.3705], ["C", 0.3333, 0.5, 0.3705], ["C", 0.5, 0.8333, 0.3705], ["C", 0.5, 0.3333, 0.3705], ["C", 0.6667, 0.6667, 0.3705], ["C", 0.8333, 0.0, 0.3705], ["C", 0.6667, 0.1667, 0.3705], ["C", 0.8333, 0.5, 0.3705], ["C", 0.0, 0.8333, 0.3705], ["C", 0.0, 0.3333, 0.3705], ["H", 0.1667, 0.6667, 0.3468], ["H", 0.3333, 0.0, 0.3468], ["H", 0.1667, 0.1667, 0.3468], ["H", 0.3333, 0.5, 0.3468], ["H", 0.5, 0.8333, 0.3468], ["H", 0.5, 0.3333, 0.3468], ["H", 0.6667, 0.6667, 0.3468], ["H", 0.8333, 0.0, 0.3468], ["H", 0.6667, 0.1667, 0.3468], ["H", 0.8333, 0.5, 0.3468], ["H", 0.0, 0.8333, 0.3468], ["H", 0.0, 0.3333, 0.3468], ["Si", 0.997, 0.4912, 0.998], ["Si", 0.1687, 0.8311, 0.9987], ["Si", 0.9981, 0.9987, 0.0006], ["Si", 0.1674, 0.3308, 0.9989], ["Si", 0.3329, 0.6637, 0.9995], ["Si", 0.3316, 0.1626, 0.0017], ["Si", 0.4995, 0.4962, 0.0013], ["Si", 0.6683, 0.8323, 0.0008], ["Si", 0.5037, 0.004, 0.9991], ["Si", 0.6669, 0.3329, 0.0032], ["Si", 0.8371, 0.666, 0.9983], ["Si", 0.8384, 0.1619, 0.0009], ["C", 0.1648, 0.6622, 0.0126], ["C", 0.3347, 0.998, 0.0137], ["C", 0.166, 0.1639, 0.0138], ["C", 0.3344, 0.4982, 0.0137], ["C", 0.5008, 0.8334, 0.013], ["C", 0.4983, 0.3304, 0.0156], ["C", 0.6675, 0.6645, 0.0129], ["C", 0.8327, 0.9956, 0.0153], ["C", 0.6716, 0.1671, 0.0139], ["C", 0.835, 0.4997, 0.0136], ["C", 0.0019, 0.8328, 0.0131], ["C", 0.0015, 0.3297, 0.014], ["Si", 0.1658, 0.6655, 0.0549], ["Si", 0.3333, 0.9992, 0.0556], ["Si", 0.1662, 0.166, 0.0558], ["Si", 0.3332, 0.4996, 0.0556], ["Si", 0.4999, 0.8334, 0.0554], ["Si", 0.4992, 0.3328, 0.0568], ["Si", 0.6669, 0.6663, 0.0555], ["Si", 0.8332, 0.9992, 0.0565], ["Si", 0.6678, 0.1666, 0.0559], ["Si", 0.8345, 0.5005, 0.0555], ["Si", 0.0004, 0.8331, 0.0552], ["Si", 0.0004, 0.333, 0.0555], ["C", 0.1667, 0.5, 0.0697], ["C", 0.3333, 0.8333, 0.0697], ["C", 0.1667, 1.0, 0.0697], ["C", 0.3333, 0.3333, 0.0697], ["C", 0.5, 0.6667, 0.0697], ["C", 0.5, 0.1667, 0.0697], ["C", 0.6667, 0.5, 0.0697], ["C", 0.8333, 0.8333, 0.0697], ["C", 0.6667, 1.0, 0.0697], ["C", 0.8333, 0.3333, 0.0697], ["C", 0.0, 0.6667, 0.0697], ["C", 0.0, 0.1667, 0.0697], ["Si", 0.1667, 0.5, 0.1117], ["Si", 0.3333, 0.8333, 0.1117], ["Si", 0.1667, 1.0, 0.1117], ["Si", 0.3333, 0.3333, 0.1117], ["Si", 0.5, 0.6667, 0.1117], ["Si", 0.5, 0.1667, 0.1117], ["Si", 0.6667, 0.5, 0.1117], ["Si", 0.8333, 0.8333, 0.1117], ["Si", 0.6667, 1.0, 0.1117], ["Si", 0.8333, 0.3333, 0.1117], ["Si", 0.0, 0.6667, 0.1117], ["Si", 0.0, 0.1667, 0.1117], ["C", 0.1667, 0.6667, 0.1257], ["C", 0.3333, 0.0, 0.1257], ["C", 0.1667, 0.1667, 0.1257], ["C", 0.3333, 0.5, 0.1257], ["C", 0.5, 0.8333, 0.1257], ["C", 0.5, 0.3333, 0.1257], ["C", 0.6667, 0.6667, 0.1257], ["C", 0.8333, 0.0, 0.1257], ["C", 0.6667, 0.1667, 0.1257], ["C", 0.8333, 0.5, 0.1257], ["C", 0.0, 0.8333, 0.1257], ["C", 0.0, 0.3333, 0.1257], ["Si", 0.1667, 0.6667, 0.1676], ["Si", 0.3333, 0.0, 0.1676], ["Si", 0.1667, 0.1667, 0.1676], ["Si", 0.3333, 0.5, 0.1676], ["Si", 0.5, 0.8333, 0.1676], ["Si", 0.5, 0.3333, 0.1676], ["Si", 0.6667, 0.6667, 0.1676], ["Si", 0.8333, 0.0, 0.1676], ["Si", 0.6667, 0.1667, 0.1676], ["Si", 0.8333, 0.5, 0.1676], ["Si", 0.0, 0.8333, 0.1676], ["Si", 0.0, 0.3333, 0.1676], ["C", 1.0, 0.5, 0.1814], ["C", 0.1667, 0.8333, 0.1814], ["C", 0.0, 0.0, 0.1814], ["C", 0.1667, 0.3333, 0.1814], ["C", 0.3333, 0.6667, 0.1814], ["C", 0.3333, 0.1667, 0.1814], ["C", 0.5, 0.5, 0.1814], ["C", 0.6667, 0.8333, 0.1814], ["C", 0.5, 1.0, 0.1814], ["C", 0.6667, 0.3333, 0.1814], ["C", 0.8333, 0.6667, 0.1814], ["C", 0.8333, 0.1667, 0.1814], ["Si", 1.0, 0.5, 0.2234], ["Si", 0.1667, 0.8333, 0.2234], ["Si", 0.0, 0.0, 0.2234], ["Si", 0.1667, 0.3333, 0.2234], ["Si", 0.3333, 0.6667, 0.2234], ["Si", 0.3333, 0.1667, 0.2234], ["Si", 0.5, 0.5, 0.2234], ["Si", 0.6667, 0.8333, 0.2234], ["Si", 0.5, 1.0, 0.2234], ["Si", 0.6667, 0.3333, 0.2234], ["Si", 0.8333, 0.6667, 0.2234], ["Si", 0.8333, 0.1667, 0.2234], ["C", 0.1667, 0.6667, 0.2374], ["C", 0.3333, 0.0, 0.2374], ["C", 0.1667, 0.1667, 0.2374], ["C", 0.3333, 0.5, 0.2374], ["C", 0.5, 0.8333, 0.2374], ["C", 0.5, 0.3333, 0.2374], ["C", 0.6667, 0.6667, 0.2374], ["C", 0.8333, 0.0, 0.2374], ["C", 0.6667, 0.1667, 0.2374], ["C", 0.8333, 0.5, 0.2374], ["C", 0.0, 0.8333, 0.2374], ["C", 0.0, 0.3333, 0.2374], ["H", 0.1667, 0.6667, 0.2611], ["H", 0.3333, 0.0, 0.2611], ["H", 0.1667, 0.1667, 0.2611], ["H", 0.3333, 0.5, 0.2611], ["H", 0.5, 0.8333, 0.2611], ["H", 0.5, 0.3333, 0.2611], ["H", 0.6667, 0.6667, 0.2611], ["H", 0.8333, 0.0, 0.2611], ["H", 0.6667, 0.1667, 0.2611], ["H", 0.8333, 0.5, 0.2611], ["H", 0.0, 0.8333, 0.2611], ["H", 0.0, 0.3333, 0.2611], ["O", 0.9502, 0.4533, 0.9013], ["O", 0.2224, 0.2547, 0.8383], ["Si", 0.6756, 0.3461, 0.6813], ["O", 0.2623, 0.9808, 0.8816], ["Si", 0.8276, 0.6674, 0.7062], ["O", 0.2463, 0.6066, 0.7735], ["O", 0.3468, 0.1792, 0.9646], ["O", 0.3248, 0.6867, 0.6443], ["O", 0.8202, 0.3303, 0.6886], ["O", 0.4486, 0.8849, 0.8827], ["Si", 0.6233, 0.9191, 0.7758], ["Si", 0.1655, 0.9089, 0.7796], ["O", 0.4831, 0.5967, 0.7487], ["O", 0.6662, 0.1994, 0.8827], ["Si", 0.2905, 0.8497, 0.8722], ["O", 0.7639, 0.6559, 0.7391], ["O", 0.6443, 0.7685, 0.8599], ["Si", 0.4049, 0.9153, 0.8145], ["O", 0.4921, 0.4903, 0.6435], ["Si", 0.1709, 0.8357, 0.7116], ["O", 0.9792, 0.0024, 0.9639], ["O", 0.483, 0.3408, 0.8182], ["La", 0.6894, 0.2045, 0.7464], ["O", 0.6471, 0.5662, 0.79], ["O", 0.8101, 0.7982, 0.691], ["O", 0.325, 0.1444, 0.6425], ["La", 0.3074, 0.1953, 0.7324], ["O", 0.1781, 0.0617, 0.7858], ["O", 0.8796, 0.9152, 0.822], ["La", 0.7647, 0.2637, 0.9287], ["O", 0.7029, 0.8235, 0.7707], ["La", 0.028, 0.5315, 0.8003], ["Si", 0.0997, 0.2972, 0.8547], ["O", 0.51, 0.8513, 0.8038], ["La", 0.6986, 0.0158, 0.8583], ["O", 0.9823, 0.4646, 0.9625], ["O", 0.1763, 0.8399, 0.9627], ["O", 0.4082, 0.5344, 0.8396], ["Si", 0.8264, 0.9839, 0.9442], ["O", 0.1745, 0.8523, 0.642], ["Si", 0.492, 0.319, 0.9523], ["O", 0.9944, 0.508, 0.6427], ["Si", 0.5171, 0.607, 0.8684], ["O", 0.0865, 0.3867, 0.8267], ["O", 0.5031, 0.4725, 0.9639], ["Si", 0.3604, 0.4326, 0.6677], ["O", 0.6053, 0.5167, 0.8706], ["O", 0.2573, 0.9841, 0.6908], ["O", 0.75, 0.3864, 0.7945], ["La", 0.5124, 0.826, 0.6934], ["O", 0.1722, 0.3317, 0.9634], ["O", 0.2747, 0.8041, 0.837], ["O", 0.0096, 0.2645, 0.6956], ["Si", 0.0472, 0.2787, 0.7318], ["La", 0.0812, 0.8998, 0.9255], ["La", 0.6947, 0.6305, 0.9221], ["O", 0.1694, 0.705, 0.891], ["O", 0.3386, 0.6617, 0.9633], ["La", 0.4849, 0.2229, 0.8682], ["O", 0.5173, 0.0208, 0.9633], ["O", 0.8492, 0.1731, 0.6451], ["O", 0.6532, 0.3314, 0.6456], ["Si", 0.3553, 0.3877, 0.8206], ["O", 0.2066, 0.3704, 0.6461], ["O", 0.842, 0.136, 0.9645], ["Si", 0.3093, 0.998, 0.6563], ["O", 0.7283, 0.053, 0.697], ["Si", 0.3142, 0.5158, 0.7617], ["O", 0.9642, 0.5829, 0.8476], ["Si", 0.8283, 0.8286, 0.6558], ["O", 0.6411, 0.3291, 0.9665], ["O", 0.8318, 0.6902, 0.6419], ["O", 0.5252, 0.3024, 0.7611], ["O", 0.2644, 0.7578, 0.707], ["La", 0.1731, 0.4796, 0.9282], ["O", 0.748, 0.0801, 0.7852], ["O", 0.7357, 0.0248, 0.9182], ["O", 0.6826, 0.833, 0.6444], ["La", 0.9958, 0.1147, 0.798], ["O", 0.8403, 0.6689, 0.9623], ["La", 0.4856, 0.8467, 0.9309], ["O", 0.684, 0.845, 0.9633], ["O", 0.8583, 0.8864, 0.9191], ["O", 0.1657, 0.3627, 0.886], ["O", 0.4598, 0.6163, 0.9017], ["O", 0.9481, 0.3278, 0.7497], ["Si", 0.6039, 0.3913, 0.7907], ["O", 0.313, 0.3986, 0.7862], ["O", 0.9464, 0.1499, 0.8548], ["O", 0.0519, 0.1398, 0.7428], ["Si", 0.6472, 0.6596, 0.7614], ["O", 0.9159, 0.6885, 0.8944], ["O", 0.5538, 0.9338, 0.7449], ["Si", 0.8462, 0.1941, 0.6805], ["O", 0.1707, 0.9113, 0.7421], ["O", 0.9711, 0.9749, 0.6443], ["La", 0.8245, 0.7096, 0.837], ["O", 0.0001, 0.7146, 0.7043], ["O", 0.5254, 0.3264, 0.9181], ["La", 0.137, 0.5371, 0.6796], ["O", 0.5062, 0.0636, 0.8318], ["O", 0.3832, 0.5715, 0.6868], ["O", 0.5548, 0.2284, 0.7027], ["O", 0.218, 0.4116, 0.7338], ["O", 0.7298, 0.5126, 0.6913], ["O", 0.0342, 0.7607, 0.792], ["Si", 0.9918, 0.596, 0.8827], ["O", 0.326, 0.929, 0.7854], ["O", 0.4601, 0.9953, 0.6467], ["O", 0.3398, 0.308, 0.6895]]}, "definitions": "The barrier for holes is the channel's valence edge less the insulator's, and that for electrons is the insulator's conduction edge less the channel's. By our own rule, the glass's valence edge passes over one filled level for every 20 anions, which in oxides usually puts it 0.2 to 0.7 eV under the highest, and with nitrogen can put it further. Its conduction edge passes over up to as many empty levels that are spread over fewer than ten atoms.", "run_times": ["r²SCAN and HSE06 on the channel's crystal (8 atoms): 8 s on 16 vCPUs (Intel Xeon).", "melt, quench and vibrations of the glass with PET-MAD, 6 runs (112 atoms): 1,949 to 2,708 s each on 4 vCPUs (AMD EPYC).", "r²SCAN relaxation of the glass in the DFT code, 6 runs (112 atoms): 209 to 543 s each on 16 vCPUs (AMD EPYC).", "levels of the glass in the DFT code, once with HSE06 and twice with dielectric-dependent PBE0, 6 runs (112 atoms): 307 to 638 s each on 16 vCPUs (AMD EPYC).", "melt and quench of the insulator on the channel with PET-MAD, 10 runs (278 atoms): 649 to 1,363 s each on 16 vCPUs (AMD EPYC, Intel Xeon).", "r²SCAN relaxation of the stack in the DFT code, 10 runs (374 atoms): 213 to 959 s each on 16 vCPUs (AMD EPYC, Intel Xeon)."]}